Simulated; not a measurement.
{"formula": "BiZrTaO6", "space_group": "P-31c", "property": "band gap under pressure", "method": {"name": "r²SCAN, from cells of slightly less and more volume with the shape and atoms relaxed, at 0 K", "program": "dft", "known_error": "In our tests of r²SCAN on nine mostly stiff crystals without moments, the gap's dE/d ln V was on average 1.0 eV from the measured one and its dE/dP 7 meV per GPa, though a soft crystal's error per GPa can be many times that."}, "notes": ["The slopes leave out spin–orbit coupling, which can change them.", "The remaining notes are on the crystal's structure and ground state.", "With spin–orbit coupling a gap in r²SCAN is usually too narrow, so it needn't be nearer the real one than the gap without."], "caution": "Some of these results are doubtful; see the notes after them.", "values": {"gap_slope_with_pressure_meV_per_GPa": -26.8, "gap_slope_with_log_volume_eV": 3.65, "least_direct_gap_slope_with_log_volume_eV": null, "hydrostatic_bulk_modulus_GPa": 136}, "structure": {"cell": {"a": 5.421, "c": 9.769}, "sites": [["Bi", "2b", 0, 0, 0], ["Zr", "2c", "1/3", "2/3", 0.25], ["Ta", "2d", "2/3", "1/3", 0.25], ["O", "12i", 0.0146, 0.3706, 0.639]], "relaxed_in": "r²SCAN", "starting_structure": "a calculated one from the Alexandria database"}, "ground_state": {"method": "r²SCAN", "program": "dft", "energy_above_hull_meV_per_atom": 77, "band_gap_eV": 2.78, "band_gap_with_spin_orbit_eV": 2.23, "magnetic_order": "none"}, "notes_on_the_results": {"notes": ["With 2% less and more volume (steps of 0.02 in ln V), and the shape and atoms relaxed, the pressure changes by +2.83 and −2.61 GPa, which is a bulk modulus of 136 GPa. Each 1% of volume changes a by 0.16% and c by 0.68%.", "The r²SCAN gap changes by −76 meV when squeezed and by +69 meV when stretched, so dE/d ln V is 3.65 eV and dE/dP is −26.8 meV per GPa.", "The least direct gap changes by −46 meV when squeezed and by +38 meV when stretched. Those make no single slope. The squeezed side alone gives a dE/d ln V of 2.30 eV and the stretched side 1.88, and neither counts as a result.", "The remaining notes are on the crystal's structure and ground state.", "Without spin–orbit coupling, a wide gap in r²SCAN of an oxide of Bi is typically within about 10% of the measured edge of absorption."]}, "run_times": {"this_property": ["r²SCAN relaxation in a fixed cell, 5 runs (18 atoms, 196 k-points): from 7 s (1 step) to 13 s (4 steps) on 16 vCPUs (AMD EPYC), summing to 49 s.", "r²SCAN single point with band energies, 3 runs (18 atoms, 48 k-points, bands at 31 k-points): 8 to 15 s each on 4 vCPUs (AMD EPYC), summing to 37 s.", "Together these used 16 vCPU-minutes."]}}